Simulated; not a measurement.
{"formula": "Ti5CuBi3", "space_group": "P6_3/mcm", "property": "optical response and colour of a metal", "method": {"name": "r²SCAN", "program": "dft", "known_error": "In our tests on 21 metals, its reflectance near 633 nm missed the measured one by 4 percentage points in the median, but by 19 to 28 in copper, TiN and AuAl₂, and in an earlier test by 38 in VN."}, "notes": ["The spectrum is that of independent particles, without local fields or spin–orbit coupling. The free electrons' damping isn't calculated, but taken as 0.1 eV. The transitions between bands are smeared by 0.1 eV, and their lifetimes, which would smooth peaks and dips, are left out.", "A reflectance is a flat surface's at normal incidence, and the colour is that of its mirror reflection in daylight. They and ε are means over polarisations. The film is free-standing and has that mean ε, and the sunlight is AM1.5G. The sphere is far smaller than the wavelength, and a value for a range is a mean over photon energy. The dip is the lowest clear local minimum from 390 to 750 nm, and its place is only rough.", "The lowest plasmon is taken as the first energy at which ε₁ rises through zero with an ε₂ under 2, or under 5 if that zero is sharp. The strongest peak of energy loss can lie far higher. Over 8 eV ε₁ often grazes zero, so the plasmon can be many eV wide, and another zero could have counted. Its energy hasn't been tested against measurement."], "structure": {"cell": {"a": 8.339, "c": 5.584}, "sites": [["Ti", "4d", "1/3", "2/3", 0], ["Ti", "6g", 0.2623, 0, 0.25], ["Cu", "2b", 0, 0, 0], ["Bi", "6g", 0.6171, 0, 0.25]], "relaxed_in": "r²SCAN", "starting_structure": "a calculated one from the Materials Project"}, "values": {"unscreened_plasma_energy_of_free_electrons_eV": 2.51, "least_unscreened_plasma_energy_over_polarisations_eV": 2.12, "polarisation_of_plasmon_and_onset": "along c", "lowest_plasmon_eV": 16.54, "interband_onset_eV": null, "reflectance_percent": {"450 nm": 40, "550 nm": 48, "633 nm": 50, "650 nm": 50}, "permittivity_at_633_nm": {"ε1": 2.8, "ε2": 18}, "dip_in_reflectance": {"wavelength_nm": 420, "reflectance_percent": 40}, "interband_ε2": {"0.5 eV": 69, "0.75 eV": 41, "1 eV": 32, "1.25 eV": 25, "1.5 eV": 25, "2 eV": 18, "3 eV": 12, "5 eV": 13}, "colour_CIELAB": {"L*": 74, "a*": 0, "b*": 7, "C*": 7}, "sunlight_absorbed_by_an_opaque_piece_percent": 47, "daylight_through_a_10_nm_film_percent": 28, "width_of_hyperbolic_range_eV": 0.0, "absorption_of_a_small_sphere_in_water_um2_per_um3": {"400 to 700 nm": 15, "700 to 1350 nm": 5.4}, "mean_interband_ε2_from_800_to_2500_nm": 35}, "ground_state": {"method": "r²SCAN", "program": "dft", "energy_above_hull_meV_per_atom": 16, "magnetic_order": "none"}, "notes_on_the_results": {"notes": ["The free electrons' plasma energy is 2.51 eV (2.1 across c and 3.1 along c). The plasmon is given for light polarised along c, where the crystal conducts best. That polarisation's ε₁ first rises through zero at 1.53 eV, but with an ε₂ of 21 that is too damped to count as a plasmon. The lowest zero that is sharp, or has little loss, is the plasmon at 16.54 eV.", "Up to 8 eV, the mean ε₂ of the transitions between bands has a local peak of 17 at 4.3 eV. For light polarised along c, the ε₂ of the transitions between bands is already over 1 at 0.3 eV, the lowest energy that is looked at, so no onset is given. A clear window, in which it stays under 1 just above the plasmon, is looked for only where the plasmon lies under 5 eV.", "The absorption of a small sphere of it in water has no strong, clear peak between 0.5 and 5 eV, but rises to 40 μm² per μm³ by 5 eV. The sphere's plasmon needs ε₁ near −3.5 and a small ε₂.", "From 0.77 eV to 1.52 eV, ε₁ is negative for one polarisation and positive for another, and that is the widest of several such stretches. But to count as hyperbolic it has to be larger in size than ε₂ in both, and no such range is 0.05 eV wide. Within that stretch it comes nearest at 1.20 eV, where ε is 6.3 + 24i across c and −6.0 + 30i along c."]}, "run_times": {"this_property": ["r²SCAN single point with independent-particle optics (18 atoms, 216 k-points, 274 bands, k·p interpolation between the k-points): 2.5 min on 4 vCPUs (Intel Xeon 6975P-C)."]}}